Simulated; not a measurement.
{"formula": "RbLi2VSe4", "space_group": "I-42m", "property": "effective masses", "method": {"name": "r²SCAN+rVV10 without spin–orbit coupling or phonons, as the bare bands' conductivity masses, averaged over each edge's carriers at 300 K", "program": "The DFT code and BoltzTraP2 26.3.1", "known_error": "In our tests against HSE06 with spin–orbit coupling, r²SCAN's mean masses were 8% off for the electrons of 12 semiconductors and 13% off for the holes of nine, which were mostly too light."}, "notes": ["A carrier's mass is the harmonic mean over directions.", "The distance to the next band is the least at one k-point, among the states within 0.1 eV of the edge.", "Coordinates of k are in the reciprocal axes of the conventional cell.", "The remaining notes are on the crystal's structure and ground state.", "The gap in r²SCAN+rVV10 is typically 20 to 30% too narrow, by our tests."], "values": {"electron_mass_mₑ": 1.5, "electron_masses_by_direction_mₑ": {"in the ab plane": 2.1, "along c": 0.92}, "electron_density_of_states_mass_mₑ": 1.4, "effective_density_of_conduction_states_at_300_K_per_cm3": 4.3e+19, "conduction_bottom_at": "zone-boundary point k = (0, 0, 1)", "distance_to_the_next_conduction_band_eV": 0.11, "hole_mass_mₑ": 1.4, "hole_masses_by_direction_mₑ": {"in the ab plane": 1.7, "along c": 1.1}, "hole_density_of_states_mass_mₑ": 2.0, "effective_density_of_valence_states_at_300_K_per_cm3": 7e+19, "valence_top_at": "zone-boundary point k = (0, 0, 1)", "distance_to_the_next_valence_band_eV": 0.02}, "structure": {"cell": {"a": 6.952, "c": 8.695}, "sites": [["Rb", "2a", 0, 0, 0], ["Li", "4d", 0, 0.5, 0.25], ["V", "2b", 0, 0, 0.5], ["Se", "8i", 0.1881, 0.1881, 0.3467]], "relaxed_in": "r²SCAN+rVV10", "starting_structure": "a calculated one from the Alexandria database"}, "ground_state": {"method": "r²SCAN+rVV10", "program": "dft", "energy_above_hull_meV_per_atom": 69, "magnetic_order": "none"}, "run_times": {"this_property": ["r²SCAN+rVV10 single point with band energies, 2 runs (8 atoms, 75 k-points): 9 s (bands at 9 k-points) and 19 s (bands at 40 k-points) on 4 vCPUs (Intel Xeon).", "r²SCAN+rVV10 single point with band energies, 4 runs (8 atoms, 75 k-points): from 13 s (bands at 254 k-points) to 17 s (bands at 320 k-points) on 16 vCPUs (Intel Xeon), summing to 61 s.", "BoltzTraP2, band interpolation and Boltzmann transport (8 atoms, 5 bands, 455 irreducible k-points): 23 s on 4 vCPUs (AMD EPYC).", "Together these used 20 vCPU-minutes."]}}